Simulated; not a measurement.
{"formula": "Ba2GeAs2", "space_group": "P2_1/c", "property": "orbital make-up of the electronic states", "method": {"name": "r²SCAN+rVV10, with Löwdin's projections of the states", "program": "our DFT code", "known_error": "In our tests on 61 crystals, our DFT code and VASP agreed within 0.05 eV on a centre and 1 point on a share nine times in ten, but another choice of orbitals often changes a share by 10 to 60% of itself, and typically moves a centre by 0.1 eV, or by 0.3 for an early metal's d and 0.7 for a metal's p."}, "notes": ["Our DFT code projects the states on free atoms' orbitals, made orthogonal by Löwdin's method, and our own script averages over energy, so counts and shares are approximate.", "A shell's centre is the mean energy of the middle 80% of its filled states, over all its element's atoms, and its marks are the means around their 10% and 90% points. Its count includes its share of the bonds, so a formally empty shell has one too.", "Energies are from the valence-band top, and states are counted down to −17 eV. A shell may have gaps between its marks, so its centre is a mean and needn't be a level. Weight in a distant band can pull a mark far out, and the centre too.", "The shares of the highest filled and the lowest empty state are means over any states that are degenerate with them. Those within 0.3 eV can differ, since a flatter band nearby can outweigh that state.", "The rest of the states lies in shells that aren't named, such as most elements' outer s, or in no orbital, as between the atoms. Most metals' empty p shells aren't projected on, so their neighbours' counts and shares take in part of that weight.", "The empty d shell of Ba is projected on for the shares, and not for the counts.", "The d shell of Ba is wide enough to take in part of the neighbours' states, so its weight in the filled states can be too high.", "These states are calculated without spin–orbit coupling, which would split Ba 5p."], "caution": "The crystal's structure or ground state is in some doubt; see the notes after the results.", "structure": {"cell": {"a": 8.743, "b": 9.69, "c": 7.662, "beta": 106.04}, "sites": [["Ba", "4e", 0.0034, 0.1418, 0.2577], ["Ba", "4e", 0.4824, 0.6625, 0.1022], ["Ge", "4e", 0.3604, 0.0318, 0.9756], ["As", "4e", 0.2363, 0.6003, 0.6637], ["As", "4e", 0.2436, 0.099, 0.6671]], "relaxed_in": "r²SCAN+rVV10", "starting_structure": "a calculated one from the Materials Project"}, "values": {"filled_shells": {"Ba 5p": {"electrons_per_atom": 6.0, "centre_eV": -13.36, "lower_mark_eV": -13.8, "upper_mark_eV": -12.6}, "Ge 4s": {"electrons_per_atom": 1.4, "centre_eV": -8.78, "lower_mark_eV": -12.0, "upper_mark_eV": -4.6}, "Ge 4p": {"electrons_per_atom": 2.8, "centre_eV": null, "lower_mark_eV": null, "upper_mark_eV": -1.0}, "As 4s": {"electrons_per_atom": 1.7, "centre_eV": -9.91, "lower_mark_eV": -12.0, "upper_mark_eV": -6.4}, "As 4p": {"electrons_per_atom": 4.4, "centre_eV": -1.75, "lower_mark_eV": -4.6, "upper_mark_eV": -0.7}}, "shares_within_0.3_eV_of_the_valence_band_top_percent": {"As 4p": 52, "Ba 5d": 25, "Ge 4p": 16, "Ge 4s": 2, "the rest": 4}, "shares_within_0.3_eV_of_the_conduction_band_bottom_percent": {"Ge 4p": 34, "As 4p": 28, "Ba 5d": 27, "As 4s": 3, "Ge 4s": 2, "the rest": 6}, "shares_of_the_highest_filled_state_percent": {"As 4p": 64, "Ba 5d": 19, "Ge 4p": 12, "Ge 4s": 1, "the rest": 4}, "shares_of_the_lowest_empty_state_percent": {"Ba 5d": 35, "Ge 4p": 32, "As 4p": 25, "As 4s": 4, "the rest": 5}}, "ground_state": {"method": "r²SCAN+rVV10", "program": "our DFT code", "energy_above_hull_meV_per_atom": 0, "magnetic_order": "none"}, "notes_on_the_results": {"notes": ["Part of Ge 4p lies far down, among the s bands, which pull its lower mark down to −10.4 eV, and can pull its centre too, which comes out at −3.67 eV, so neither is given as a value.", "The highest energy at which Ba 5p holds most of the states is −12.94 eV, and the next band begins 1.10 eV above that.", "The remaining notes are on the crystal's structure and ground state.", "At its size, the gap in r²SCAN+rVV10 is typically 20 to 40% too narrow, by our tests, and can be under half the real one."]}, "run_times": {"this_property": ["Our DFT code, r²SCAN+rVV10 single point with density of states, 2 runs (20 atoms, 48 k-points, 336-point k-mesh for the density of states): 79 to 85 s each on 16 vCPUs (AMD EPYC).", "Of these, the runs added for the analysis of the shells (methods run: r²SCAN+rVV10) used 23 vCPU-minutes.", "Of these, the runs added for the analysis of the band edges (methods run: r²SCAN+rVV10) used 21 vCPU-minutes.", "A calculation may also rest on runs that weren't added for it."]}}